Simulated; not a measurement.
{"formula": "Bi2GeO5", "space_group": "Cmc2_1", "property": "Seebeck coefficient against doping and temperature", "of": {"carriers": "electrons"}, "method": {"name": "Boltzmann equation at a constant relaxation time, on HSE06's bands with spin–orbit coupling, as our own script fitted them to its levels and r²SCAN's", "program": "The DFT code and BoltzTraP2 26.3.1", "known_error": "In our only tests with gaps over 1 eV in r²SCAN, on three oxides and TiCoSb, whose gaps reach 2.2 eV, it fell short of all 14 measured coefficients, typically by a third."}, "notes": ["BoltzTraP2 interpolated the bands from 191 k-points that symmetry leaves distinct, and misses further points near the edges by about 1 meV.", "Each mass is that of one parabolic band with as many electrons and the same conductivity or Seebeck coefficient.", "The values without an axis are for grains of all orientations side by side.", "While one sign of carrier conducts, the coefficient depends on how the relaxation time changes with energy, and not on its length. The second set of values has scattering in proportion to the density of states, which in doped crystals missed measurements by more, nearly always falling short, and sometimes had the wrong sign.", "The highest power factor is sought among the dopings of 10¹⁷ to 10²¹ per cm³ that give the coefficient the carriers' own sign, and leave the Fermi level within 0.5 eV of the gap.", "Doping only moves the Fermi level in the static crystal's bands, which is crude at 10²¹ per cm³. Phonon drag and polarons are left out, and whether the crystal can be so doped or so heated isn't calculated.", "The remaining notes are on the crystal's structure and ground state.", "With spin–orbit coupling a gap in r²SCAN is usually too narrow, so it needn't be nearer the real one than the gap without."], "caution": "The crystal's structure or ground state is in some doubt; see the notes after the results.", "values": {"net_doping_per_cm3": [1e+18, 1e+19, 1e+20, 1e+21], "seebeck_coefficient_microvolt_per_K": {"300 K": [-445, -252, -97, -14], "600 K": [-541, -345, -162, -29], "900 K": [-592, -394, -204, -45]}, "seebeck_coefficient_with_scattering_by_density_of_states_microvolt_per_K": {"300 K": [-389, -199, -60, -6], "600 K": [-485, -290, -120, -9], "900 K": [-542, -346, -163, -13]}, "seebeck_coefficient_by_axis_microvolt_per_K": {"a": {"300 K": [-430, -237, -76, -12], "600 K": [-510, -313, -127, -29], "900 K": [-554, -356, -165, -59]}, "b": {"300 K": [-448, -255, -99, -13], "600 K": [-545, -348, -165, -26], "900 K": [-595, -397, -206, -40]}, "c": {"300 K": [-446, -254, -100, -15], "600 K": [-545, -348, -166, -31], "900 K": [-596, -399, -208, -48]}}, "conductivity_over_relaxation_time_1e18_per_ohm_m_s": {"300 K": [0.046, 0.46, 4.5, 35], "600 K": [0.045, 0.45, 4.4, 34], "900 K": [0.043, 0.43, 4.2, 32]}, "conductivity_over_relaxation_time_by_axis_1e18_per_ohm_m_s": {"a": {"300 K": [0.017, 0.17, 1.4, 4.4], "600 K": [0.014, 0.14, 1.1, 4.4], "900 K": [0.011, 0.11, 0.97, 4.5]}, "b": {"300 K": [0.059, 0.59, 5.9, 47], "600 K": [0.059, 0.59, 5.8, 45], "900 K": [0.057, 0.57, 5.6, 43]}, "c": {"300 K": [0.063, 0.63, 6.2, 52], "600 K": [0.062, 0.62, 6.1, 51], "900 K": [0.06, 0.6, 6.0, 49]}}, "fermi_level_above_the_conduction_band_bottom_eV": {"300 K": [-0.07, 0.0, 0.1, 0.48], "600 K": [-0.19, -0.07, 0.08, 0.47], "900 K": [-0.34, -0.16, 0.05, 0.46]}, "conductivity_mass_in_electron_masses": {"300 K": [0.61, 0.61, 0.63, 0.82], "600 K": [0.63, 0.63, 0.65, 0.84], "900 K": [0.66, 0.66, 0.67, 0.88]}, "seebeck_mass_in_electron_masses": {"300 K": [0.69, 0.69, 0.75, 0.48], "600 K": [0.72, 0.73, 0.74, 0.48], "900 K": [0.72, 0.72, 0.71, 0.5]}, "highest_power_factor_over_relaxation_time_1e10_W_per_m_K2_s": {"300 K": 4.3, "600 K": 12, "900 K": 18}, "doping_at_that_power_factor_per_cm3": {"300 K": 7e+19, "600 K": 1e+20, "900 K": 2e+20}, "seebeck_coefficient_at_that_power_factor_microvolt_per_K": {"300 K": -113, "600 K": -141, "900 K": -156}, "gap_of_these_bands_eV": 3.48}, "structure": {"cell": {"a": 15.722, "b": 5.52, "c": 5.402}, "sites": [["Bi", "8b", 0.1684, 0.2194, 0], ["Ge", "4a", 0, 0.3138, 0.4577], ["O", "4a", 0, 0.4164, 0.7717], ["O", "8b", 0.0959, 0.1682, 0.4064], ["O", "8b", 0.2481, 0.0147, 0.7235]], "relaxed_in": "r²SCAN", "starting_structure": "a calculated one from the Materials Project"}, "ground_state": {"method": "r²SCAN", "program": "dft", "energy_above_hull_meV_per_atom": 8, "magnetic_order": "none"}, "notes_on_the_results": {"notes": ["The bands are r²SCAN's, corrected by a fit to HSE06's own levels at 38 k-points. Near the edges the fit misses a point that is left out of it by about 5 meV, on average.", "The bands have a gap of 3.48 eV, against a gap of 2.74 eV in r²SCAN with spin–orbit coupling.", "Within 0.3 eV of their bottom, the conduction bands have minima at the zone-boundary point k = (1, 0, 0) (one valley). Here k is in the reciprocal axes of the conventional cell. Valleys with a barrier of under 15 meV between them count as one.", "The remaining notes are on the crystal's structure and ground state.", "Learned potentials relaxed some other structures of this formula and put them higher, and DFT didn't calculate them, so one may still be lower.", "Without spin–orbit coupling, a wide gap in r²SCAN of an oxide of Bi is typically within about 10% of the measured edge of absorption."]}, "run_times": {"this_property": ["r²SCAN+SOC single point with band energies, 5 runs (16 atoms, 36 k-points): from 58 s (bands at 8 k-points) to 2.1 min (bands at 93 k-points) on 16 vCPUs, summing to 7.8 min.", "Gaussian-process model of a hybrid's correction to the bands, 3 runs: 2 to 3 s each on 4 vCPUs (AMD EPYC), summing to 7 s.", "HSE06+SOC single point with band energies, 3 runs (16 atoms, 3×3×3 k-mesh, light settings): from 7.5 min (bands at 9 k-points) to 16 min (bands at 12 k-points) on 32 vCPUs, summing to 33 min.", "BoltzTraP2, band interpolation and Boltzmann transport (16 atoms, 16 bands, 191 irreducible k-points): 8 s on 4 vCPUs (AMD EPYC).", "BoltzTraP2, band interpolation and search for valleys (16 atoms, 16 bands, 191 irreducible k-points): 4 s on 4 vCPUs (AMD EPYC).", "Together these used 20 vCPU-hours."]}}